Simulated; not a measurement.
{"material": "amorphous B₂O₃ on monolayer WSe₂", "family": "amorphous insulators on monolayer channels", "design": {"channel": "WSe2", "host": "B", "guest": null, "share": 0.3, "nitrogen": 0}, "what": "one periodic stack of amorphous B₂O₃ and monolayer WSe₂, with two interfaces", "formula": "W12B62H8O97Se24", "method": "A stack is periodic, with one perfect trigonal prismatic sheet of 12 formula units between the two faces of a film of the insulator. The film was melted and quenched alone by the learned potential PET-MAD, with every mass set to 25 u, and four hydrogens on each face, which extra anions balance (two H₂O in an oxide). Restraints kept it within 21 Å, the anions apart, and each hydrogen on an anion near its face. That potential, with D3's dispersion, laid the sheet on the film and set the stack's height. Then r²SCAN+rVV10 relaxed its atoms for up to about eight steps at Γ, and r²SCAN at one other k-point lined up the sheet and the film's middle by the potentials at their atoms. The insulator's edges are medians over 6 cells of the glass alone, which PET-MAD quenched and r²SCAN relaxed. They are from PBE0 with 1/ε∞ of exact exchange, in one snapshot of PET-MAD's zero-point and 300 K vibrations. The sheet is cut from the 2H crystal, as r²SCAN+rVV10 relaxes that. Its edges are the free sheet's in HSE06, each moved as spin–orbit coupling moves r²SCAN's. The code is our DFT code, but for the crystal, the spin–orbit shifts and the glass's ε∞, which are VASP's.", "check_against_measurements": {"summary": "This method failed its check, against 20 barriers for holes by photoemission on MoS₂ and WS₂ of one or more layers. A change of insulator was 1.31 eV off (root mean square), where 0.5 was allowed and predicting no change gives 1.28. The values were 1.0 eV off, and the worst, one each of TiO₂ and ZnO, 2.5 eV. Three changes of channel on silica were 0.95 eV off, against 0.57. Six conduction edges by internal photoemission were from 0.4 eV too low to 1.4 eV too high. These figures are from before hydrogen was tethered to the anions in the melt. The channel's gap, which the barrier for electrons subtracts, is unchecked, as are the density, the permittivity and the bonds.", "properties": {}}, "caveats": ["The barriers rest on the dipoles of the film's faces, which the potential and the assumed amount of hydrogen set, and the standard errors leave that out. The potential feels no long-range field, and nothing keeps a film unpolarised. So a stack's barriers are for the film's middle, between faces whose own can differ by 2 eV. An insulator that is grown on a sheet may meet it quite differently, and its screening of the sheet's gap isn't included.", "A stack has a gap if r²SCAN gives it over 0.3 eV at its one k-point. The others are averaged in, and the mean is unsound if they are the majority.", "By our own rule, a cell is partly crystallised if its cations' strongest Bragg peak is over half a perfect crystal's. Glassy ones have 0.15 to 0.4 of it, and some lie between.", "The hybrid's gaps of these glasses can miss those of real films by about 2 eV either way. Silica's is 9.9 eV against a measured 8.9 (Afanas'ev and Stesmans, 2000).", "The quick quench leaves defects in some films, such as molecules of water, or silicon with under four anions."], "this_stack": {"electron_barrier_ev": 3.185, "hole_barrier_ev": 5.436, "r2scan_gap_at_one_k_point_ev": 2.304}, "mean_of_all_stacks": {"electron_barrier_ev": 2.712, "hole_barrier_ev": 5.909, "percent_with_a_gap": 100.0}, "partly_crystallised": false, "strongest_bragg_peak_of_the_cations": 0.121, "closest_pair_across_without_hydrogen": {"atoms": "Se–O", "angstrom": 3.26}, "hydrogens_on_no_anion": 0, "quench_ps": 14.7, "structure_from_learned_potential": {"lattice_angstrom": [[11.424, 0.0, 0.0], [-5.712, 9.894, 0.0], [0.0, 0.0, 28.262]], "sites_fractional": [["W", 0.1678, 0.6748, 0.0588], ["Se", 0.8348, 0.3412, 0.0003], ["Se", 0.8354, 0.3416, 0.1176], ["W", 0.335, 0.008, 0.0585], ["Se", 0.0007, 0.6736, 0.9998], ["Se", 0.0014, 0.676, 0.1172], ["W", 0.1675, 0.1743, 0.0579], ["Se", 0.8341, 0.8409, 0.9992], ["Se", 0.8343, 0.841, 0.117], ["W", 0.3351, 0.5083, 0.0583], ["Se", 0.0009, 0.175, 0.9992], ["Se", 0.0015, 0.1739, 0.1172], ["W", 0.5009, 0.841, 0.0584], ["Se", 0.1674, 0.5078, 0.0002], ["Se", 0.1682, 0.5082, 0.1175], ["W", 0.501, 0.341, 0.0588], ["Se", 0.1687, 0.0077, 0.9993], ["Se", 0.1675, 0.0078, 0.1169], ["W", 0.6674, 0.6744, 0.0583], ["Se", 0.3353, 0.3414, 0.9993], ["Se", 0.3331, 0.3407, 0.1166], ["W", 0.8344, 0.0078, 0.0582], ["Se", 0.5013, 0.6749, 0.9992], ["Se", 0.5015, 0.6747, 0.117], ["W", 0.6678, 0.1748, 0.059], ["Se", 0.3342, 0.8409, 0.9996], ["Se", 0.3345, 0.8413, 0.1173], ["W", 0.8345, 0.508, 0.059], ["Se", 0.5018, 0.175, 0.0001], ["Se", 0.5007, 0.1746, 0.1178], ["W", 0.0009, 0.8411, 0.0581], ["Se", 0.6677, 0.5071, 1.0], ["Se", 0.6674, 0.5084, 0.1177], ["W", 0.0013, 0.3409, 0.0588], ["Se", 0.6675, 0.0085, 0.9996], ["Se", 0.6677, 0.0073, 0.1173], ["B", 0.1359, 0.5663, 0.8885], ["O", 0.4859, 0.0406, 0.899], ["O", 0.3989, 0.7302, 0.4701], ["B", 0.6776, 0.8883, 0.5926], ["B", 0.9835, 0.6848, 0.3554], ["O", 0.6372, 0.8412, 0.5476], ["B", 0.9473, 0.2886, 0.6181], ["B", 0.6346, 0.8421, 0.7744], ["B", 0.6185, 0.9986, 0.4101], ["O", 0.5316, 0.616, 0.6808], ["B", 0.9168, 0.4778, 0.715], ["O", 0.6688, 0.1423, 0.6811], ["O", 0.5476, 0.3261, 0.2438], ["B", 0.5879, 0.641, 0.3737], ["B", 0.4768, 0.5698, 0.8498], ["B", 0.1823, 0.0589, 0.317], ["B", 0.5342, 0.4011, 0.3974], ["B", 0.0232, 0.012, 0.763], ["O", 0.989, 0.7616, 0.5315], ["O", 0.4701, 0.6469, 0.3712], ["O", 0.7018, 0.6755, 0.5448], ["O", 0.394, 0.5202, 0.8119], ["O", 0.4509, 0.7244, 0.2955], ["B", 0.9452, 0.6343, 0.5481], ["B", 0.1588, 0.0731, 0.6113], ["B", 0.3285, 0.7843, 0.4893], ["B", 0.5796, 0.1757, 0.5273], ["O", 0.579, 0.324, 0.8868], ["O", 0.1094, 0.0982, 0.4202], ["O", 0.7378, 0.0226, 0.6006], ["O", 0.2211, 0.3499, 0.5493], ["O", 0.3985, 0.4404, 0.7351], ["B", 0.0565, 0.7331, 0.8642], ["O", 0.1759, 0.0276, 0.27], ["O", 0.2004, 0.704, 0.5062], ["O", 0.3205, 0.2116, 0.2235], ["O", 0.0823, 0.362, 0.61], ["B", 0.3997, 0.7253, 0.2518], ["B", 0.6081, 0.3678, 0.4775], ["O", 0.2638, 0.5866, 0.8877], ["B", 0.7122, 0.5677, 0.5304], ["B", 0.0878, 0.6549, 0.667], ["O", 0.2586, 0.9516, 0.6684], ["O", 0.8173, 0.346, 0.7195], ["B", 0.3191, 0.6646, 0.6702], ["O", 0.5485, 0.965, 0.3681], ["B", 0.4909, 0.3685, 0.8753], ["B", 0.9578, 0.5714, 0.7972], ["O", 0.7527, 0.3323, 0.2318], ["O", 0.9946, 0.5642, 0.2176], ["B", 0.0977, 0.8794, 0.5184], ["B", 0.4369, 0.332, 0.2302], ["O", 0.6371, 0.1105, 0.5491], ["O", 0.9925, 0.5223, 0.6753], ["O", 0.6728, 0.7668, 0.7895], ["O", 0.6122, 0.9013, 0.4383], ["O", 0.4991, 0.0601, 0.741], ["O", 0.5203, 0.008, 0.819], ["O", 0.4521, 0.9785, 0.2977], ["O", 0.0934, 0.7001, 0.3303], ["O", 0.2201, 0.6928, 0.6621], ["O", 0.2203, 0.9376, 0.5411], ["O", 0.0579, 0.8451, 0.8813], ["B", 0.2868, 0.0858, 0.2412], ["B", 0.5456, 0.1175, 0.6971], ["B", 0.801, 0.2393, 0.4032], ["B", 0.1733, 0.6408, 0.3294], ["O", 0.8288, 0.3666, 0.4166], ["O", 0.5269, 0.1588, 0.3535], ["O", 0.1618, 0.5589, 0.2901], ["O", 0.9199, 0.753, 0.3427], ["O", 0.4413, 0.1213, 0.5333], ["O", 0.9678, 0.052, 0.7951], ["O", 0.9035, 0.2534, 0.6636], ["B", 0.1683, 0.4172, 0.5725], ["B", 0.9161, 0.4087, 0.8653], ["O", 0.5404, 0.504, 0.8688], ["O", 0.0082, 0.6924, 0.8198], ["O", 0.0732, 0.946, 0.6277], ["O", 0.9428, 0.5709, 0.75], ["B", 0.9919, 0.3372, 0.3515], ["O", 0.0256, 0.4635, 0.369], ["O", 0.0707, 0.9746, 0.7319], ["O", 0.2794, 0.2843, 0.7959], ["O", 0.8806, 0.2259, 0.3685], ["O", 0.0276, 0.5845, 0.5616], ["B", 0.6431, 0.7399, 0.5236], ["O", 0.3128, 0.5742, 0.704], ["B", 0.9288, 0.4769, 0.3946], ["O", 0.5954, 0.7153, 0.4785], ["B", 0.7181, 0.4028, 0.8871], ["O", 0.0686, 0.0367, 0.3391], ["O", 0.0469, 0.7465, 0.6605], ["O", 0.1812, 0.1827, 0.4955], ["O", 0.3577, 0.2741, 0.8734], ["B", 0.4697, 0.9571, 0.8626], ["B", 0.5083, 0.0354, 0.3399], ["O", 0.0797, 0.9426, 0.4799], ["O", 0.5909, 0.9183, 0.7557], ["B", 0.3922, 0.9404, 0.2551], ["O", 0.6996, 0.1301, 0.4236], ["B", 0.686, 0.4013, 0.2445], ["O", 0.9302, 0.5956, 0.3931], ["O", 0.4415, 0.4533, 0.2219], ["B", 0.7431, 0.1288, 0.5762], ["B", 0.1735, 0.2159, 0.5413], ["B", 0.3474, 0.9929, 0.5222], ["O", 0.81, 0.5456, 0.549], ["O", 0.3796, 0.6231, 0.2212], ["O", 0.6479, 0.2883, 0.5009], ["O", 0.4933, 0.6832, 0.8721], ["O", 0.3018, 0.1002, 0.3402], ["B", 0.407, 0.6911, 0.3412], ["O", 0.588, 0.537, 0.3974], ["O", 0.8574, 0.2523, 0.581], ["B", 0.1255, 0.8826, 0.6541], ["O", 0.6618, 0.8017, 0.6292], ["O", 0.7065, 0.7433, 0.3568], ["O", 0.6246, 0.4834, 0.4971], ["B", 0.5355, 0.9954, 0.7722], ["O", 0.7555, 0.532, 0.257], ["O", 0.4345, 0.7346, 0.6437], ["B", 0.0007, 0.1029, 0.8403], ["O", 0.2491, 0.4168, 0.2643], ["O", 0.3756, 0.824, 0.2345], ["B", 0.8414, 0.797, 0.3652], ["O", 0.2132, 0.5465, 0.5572], ["O", 0.3849, 0.9222, 0.492], ["O", 0.1284, 0.1575, 0.8585], ["O", 0.9034, 0.9067, 0.3946], ["B", 0.3573, 0.4989, 0.236], ["B", 0.3841, 0.7012, 0.8767], ["B", 0.3376, 0.0849, 0.6569], ["O", 0.5503, 0.3311, 0.4336], ["O", 0.2891, 0.6878, 0.3558], ["B", 0.4301, 0.1963, 0.3509], ["B", 0.3584, 0.4148, 0.7804], ["B", 0.0292, 0.0139, 0.3856], ["B", 0.1222, 0.0725, 0.4668], ["B", 0.4161, 0.5451, 0.7067], ["O", 0.4628, 0.3271, 0.3585], ["O", 0.9245, 0.4526, 0.8201], ["O", 0.2875, 0.1494, 0.6295], ["O", 0.3915, 0.8214, 0.8712], ["B", 0.7967, 0.2467, 0.6873], ["O", 0.031, 0.4344, 0.8892], ["B", 0.1616, 0.4378, 0.2905], ["O", 0.8989, 0.097, 0.8666], ["O", 0.7861, 0.54, 0.8882], ["O", 0.1132, 0.1187, 0.5752], ["O", 0.4708, 0.1526, 0.6696], ["O", 0.7914, 0.3379, 0.8864], ["B", 0.1478, 0.6116, 0.5421], ["B", 0.5446, 0.7179, 0.651], ["O", 0.3552, 0.0198, 0.2294], ["B", 0.5339, 0.7842, 0.4617], ["B", 0.255, 0.2402, 0.8418], ["O", 0.0699, 0.3297, 0.3168], ["O", 0.1118, 0.6715, 0.8908], ["H", 0.6898, 0.2436, 0.22], ["H", 0.0634, 0.5767, 0.2402], ["H", 0.852, 0.5724, 0.2504], ["H", 0.9312, 0.4679, 0.2173], ["H", 0.728, 0.5783, 0.8839], ["H", 0.5281, 0.1353, 0.8904], ["H", 0.9288, 0.136, 0.8976], ["H", 0.1003, 0.8725, 0.9118]]}, "structure_after_r2scan": {"lattice_angstrom": [[11.424, 0.0, 0.0], [-5.712, 9.894, 0.0], [0.0, 0.0, 28.262]], "sites_fractional": [["W", 0.1327, 0.7174, 0.0582], ["Se", 0.7999, 0.3847, 0.9989], ["Se", 0.7996, 0.3847, 0.1169], ["W", 0.2993, 0.05, 0.0577], ["Se", 0.9667, 0.7172, 0.9985], ["Se", 0.9657, 0.7178, 0.117], ["W", 0.133, 0.2174, 0.0573], ["Se", 0.7996, 0.8842, 0.9983], ["Se", 0.7997, 0.8839, 0.1167], ["W", 0.3, 0.5511, 0.0579], ["Se", 0.966, 0.2176, 0.9985], ["Se", 0.9667, 0.2173, 0.1167], ["W", 0.4662, 0.8844, 0.0578], ["Se", 0.1334, 0.5512, 0.9993], ["Se", 0.1333, 0.5507, 0.1172], ["W", 0.4661, 0.3843, 0.0576], ["Se", 0.1332, 0.0504, 0.9983], ["Se", 0.1326, 0.0505, 0.1166], ["W", 0.633, 0.7178, 0.0576], ["Se", 0.2998, 0.3849, 0.9984], ["Se", 0.299, 0.3835, 0.1167], ["W", 0.7997, 0.0506, 0.0577], ["Se", 0.4661, 0.718, 0.9987], ["Se", 0.4669, 0.7181, 0.1168], ["W", 0.6334, 0.2176, 0.0577], ["Se", 0.299, 0.8832, 0.9986], ["Se", 0.2992, 0.8838, 0.1171], ["W", 0.7996, 0.5513, 0.0577], ["Se", 0.466, 0.2169, 0.9987], ["Se", 0.4665, 0.2176, 0.1164], ["W", 0.9661, 0.8838, 0.0575], ["Se", 0.6327, 0.551, 0.9986], ["Se", 0.6327, 0.5511, 0.1168], ["W", 0.9664, 0.3843, 0.0579], ["Se", 0.6332, 0.0508, 0.9987], ["Se", 0.6332, 0.0511, 0.117], ["B", 0.155, 0.6471, 0.8829], ["O", 0.4742, 0.0426, 0.8937], ["O", 0.3875, 0.7076, 0.4703], ["B", 0.7045, 0.8791, 0.5979], ["B", 0.9893, 0.6193, 0.3545], ["O", 0.661, 0.8316, 0.5531], ["B", 0.9611, 0.2917, 0.6198], ["B", 0.5929, 0.8696, 0.7693], ["B", 0.6197, 0.9463, 0.4141], ["O", 0.5321, 0.611, 0.6848], ["B", 0.9322, 0.5174, 0.713], ["O", 0.6854, 0.1855, 0.6726], ["O", 0.5816, 0.2904, 0.2399], ["B", 0.5977, 0.5963, 0.3775], ["B", 0.4662, 0.5747, 0.8534], ["B", 0.2022, 0.0119, 0.3139], ["B", 0.5603, 0.3701, 0.4051], ["B", 0.0502, 0.0066, 0.7648], ["O", 0.9902, 0.7496, 0.539], ["O", 0.48, 0.6015, 0.3764], ["O", 0.692, 0.6434, 0.5548], ["O", 0.374, 0.5236, 0.8177], ["O", 0.4647, 0.6721, 0.2992], ["B", 0.9493, 0.6226, 0.5553], ["B", 0.1561, 0.0785, 0.6047], ["B", 0.3249, 0.7668, 0.4916], ["B", 0.587, 0.1512, 0.5383], ["O", 0.5858, 0.3375, 0.8853], ["O", 0.1085, 0.043, 0.4131], ["O", 0.7692, 0.0145, 0.6058], ["O", 0.1884, 0.3271, 0.5358], ["O", 0.3807, 0.4504, 0.7397], ["B", 0.0444, 0.7841, 0.8565], ["O", 0.21, 0.9695, 0.2696], ["O", 0.1945, 0.6917, 0.5076], ["O", 0.349, 0.1653, 0.2267], ["O", 0.0949, 0.3523, 0.609], ["B", 0.4199, 0.6752, 0.2544], ["B", 0.6213, 0.3402, 0.4872], ["O", 0.2793, 0.6606, 0.8892], ["B", 0.7107, 0.5415, 0.5394], ["B", 0.1208, 0.683, 0.6657], ["O", 0.282, 0.9827, 0.6606], ["O", 0.8261, 0.3876, 0.7129], ["B", 0.3396, 0.6824, 0.6644], ["O", 0.5367, 0.9086, 0.3753], ["B", 0.4916, 0.3757, 0.8758], ["B", 0.9513, 0.6163, 0.7917], ["O", 0.8089, 0.3487, 0.2476], ["O", 0.02, 0.6168, 0.2211], ["B", 0.1011, 0.8618, 0.5224], ["B", 0.4642, 0.2886, 0.2294], ["O", 0.6393, 0.0834, 0.5614], ["O", 0.035, 0.5554, 0.6814], ["O", 0.6107, 0.7754, 0.7787], ["O", 0.6156, 0.851, 0.4436], ["O", 0.5133, 0.127, 0.7311], ["O", 0.4895, 0.0616, 0.8102], ["O", 0.4281, 0.9096, 0.3061], ["O", 0.0979, 0.637, 0.3287], ["O", 0.2484, 0.7183, 0.6511], ["O", 0.2237, 0.9239, 0.5452], ["O", 0.0243, 0.8786, 0.8783], ["B", 0.3231, 0.0411, 0.2419], ["B", 0.5613, 0.1661, 0.686], ["B", 0.8175, 0.1844, 0.4051], ["B", 0.18, 0.5793, 0.3285], ["O", 0.8495, 0.3118, 0.4201], ["O", 0.5087, 0.0968, 0.36], ["O", 0.1712, 0.4993, 0.2897], ["O", 0.911, 0.6711, 0.3404], ["O", 0.4486, 0.1001, 0.5418], ["O", 0.9834, 0.0329, 0.7964], ["O", 0.9237, 0.2853, 0.6659], ["B", 0.1642, 0.4016, 0.5677], ["B", 0.9327, 0.4673, 0.8609], ["O", 0.5342, 0.5095, 0.8686], ["O", 0.9772, 0.7318, 0.8151], ["O", 0.0788, 0.9607, 0.6286], ["O", 0.937, 0.6111, 0.7443], ["B", 0.0057, 0.2793, 0.3521], ["O", 0.0398, 0.4059, 0.3694], ["O", 0.1098, 0.982, 0.7341], ["O", 0.2714, 0.2902, 0.7997], ["O", 0.8944, 0.1686, 0.3701], ["O", 0.0352, 0.5755, 0.5675], ["B", 0.6373, 0.7118, 0.5335], ["O", 0.3214, 0.5989, 0.7023], ["B", 0.9471, 0.421, 0.3967], ["O", 0.5631, 0.6683, 0.4932], ["B", 0.7244, 0.4232, 0.8854], ["O", 0.0797, 0.9523, 0.3352], ["O", 0.0748, 0.7713, 0.6614], ["O", 0.1457, 0.1527, 0.4849], ["O", 0.3593, 0.2766, 0.8752], ["B", 0.4697, 0.9874, 0.8511], ["B", 0.4909, 0.9739, 0.3467], ["O", 0.0858, 0.9167, 0.4814], ["O", 0.5762, 0.9675, 0.7531], ["B", 0.4122, 0.8911, 0.2584], ["O", 0.7107, 0.0774, 0.4242], ["B", 0.7154, 0.3913, 0.2421], ["O", 0.9476, 0.5395, 0.3951], ["O", 0.4596, 0.4052, 0.2226], ["B", 0.7576, 0.1143, 0.5832], ["B", 0.1458, 0.1933, 0.5304], ["B", 0.3525, 0.9748, 0.5284], ["O", 0.8157, 0.53, 0.5575], ["O", 0.3958, 0.5724, 0.2243], ["O", 0.6614, 0.2643, 0.5127], ["O", 0.4927, 0.6907, 0.8753], ["O", 0.3145, 0.1099, 0.336], ["B", 0.4151, 0.6381, 0.344], ["O", 0.605, 0.5044, 0.4068], ["O", 0.8661, 0.2425, 0.5841], ["B", 0.1449, 0.9066, 0.6527], ["O", 0.6844, 0.7925, 0.635], ["O", 0.7105, 0.6856, 0.3536], ["O", 0.628, 0.4533, 0.5059], ["B", 0.5257, 0.0519, 0.7654], ["O", 0.7538, 0.523, 0.2396], ["O", 0.4584, 0.738, 0.6394], ["B", 0.0023, 0.0874, 0.8414], ["O", 0.2609, 0.3597, 0.2635], ["O", 0.4076, 0.7815, 0.2371], ["B", 0.8439, 0.7282, 0.3618], ["O", 0.2177, 0.5355, 0.5559], ["O", 0.3902, 0.9044, 0.498], ["O", 0.1272, 0.1582, 0.8623], ["O", 0.9124, 0.8375, 0.3914], ["B", 0.3719, 0.4459, 0.2367], ["B", 0.406, 0.7409, 0.8713], ["B", 0.352, 0.113, 0.6445], ["O", 0.5727, 0.3002, 0.4424], ["O", 0.2932, 0.6282, 0.3563], ["B", 0.4415, 0.167, 0.3531], ["B", 0.3431, 0.4221, 0.7853], ["B", 0.0361, 0.9454, 0.3807], ["B", 0.112, 0.0356, 0.4615], ["B", 0.4136, 0.556, 0.7098], ["O", 0.5024, 0.3013, 0.3642], ["O", 0.9414, 0.5062, 0.8147], ["O", 0.2893, 0.1646, 0.6167], ["O", 0.4471, 0.8586, 0.8474], ["B", 0.8125, 0.2856, 0.6834], ["O", 0.0453, 0.5192, 0.8883], ["B", 0.1726, 0.3797, 0.2897], ["O", 0.8903, 0.0725, 0.863], ["O", 0.7857, 0.5599, 0.8909], ["O", 0.0986, 0.1025, 0.5665], ["O", 0.4873, 0.1891, 0.6535], ["O", 0.808, 0.3717, 0.8782], ["B", 0.1501, 0.6011, 0.5443], ["B", 0.5601, 0.7128, 0.6532], ["O", 0.3993, 0.9832, 0.2307], ["B", 0.5211, 0.7434, 0.4683], ["B", 0.253, 0.2435, 0.8454], ["O", 0.0815, 0.2711, 0.3167], ["O", 0.1413, 0.7562, 0.8735], ["H", 0.7653, 0.2522, 0.2438], ["H", 0.0902, 0.6675, 0.2439], ["H", 0.8523, 0.5791, 0.2376], ["H", 1.0, 0.5244, 0.2254], ["H", 0.7242, 0.595, 0.8903], ["H", 0.503, 0.1381, 0.8918], ["H", 0.9081, 0.113, 0.894], ["H", 0.0801, 0.9179, 0.9059]]}, "definitions": "The barrier for holes is the channel's valence edge less the insulator's, and that for electrons is the insulator's conduction edge less the channel's. By our own rule, the glass's valence edge passes over one filled level for every 20 anions, which in oxides usually puts it 0.2 to 0.7 eV under the highest, and with nitrogen can put it further. Its conduction edge passes over up to as many empty levels that are spread over fewer than ten atoms.", "run_times": ["r²SCAN and HSE06 on the channel in our DFT code, 2 runs (3 to 12 atoms): 24 to 45 s each on 16 vCPUs (AMD EPYC, Intel Xeon).", "melt, quench and vibrations of the glass with PET-MAD, 6 runs (130 atoms): 1,594 to 1,760 s each on 4 vCPUs (Intel Xeon).", "r²SCAN relaxation of the glass in our DFT code, 6 runs (130 atoms): 505 to 1,236 s each on 16 vCPUs (AMD EPYC, Intel Xeon).", "levels of the glass in our DFT code, once with HSE06 and twice with dielectric-dependent PBE0, 6 runs (130 atoms): 222 to 370 s each on 16 vCPUs (AMD EPYC, Intel Xeon).", "melt and quench of the film with PET-MAD, 16 runs (167 atoms): 1,559 to 3,298 s each on 4 vCPUs (AMD EPYC, Intel Xeon).", "relaxation of the sheet on the film with PET-MAD and D3, 16 runs (203 atoms): 525 to 1,056 s each on 4 vCPUs (AMD EPYC).", "r²SCAN+rVV10 relaxation of the stack in our DFT code, 16 runs (203 atoms): 72 to 227 s each on 16 vCPUs (AMD EPYC, Intel Xeon)."]}